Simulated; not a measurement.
{"formula": "ThO2", "space_group": "Fm-3m", "property": "relaxed structure and ground state", "method": {"name": "MS2", "program": "VASP 6.6.1", "in_general": "The crystal is relaxed with density functional theory in VASP, a plane-wave PAW code, using MS2, a meta-GGA functional, with spin. DFT starts from a learned potential's guess (PET-MAD or PET-OMat) where that lies near the starting structure, and from the starting structure too where the guess goes far. A few collinear magnetic orders are tried wherever a moment survives, and the relaxation keeps the starting symmetry unless such an order lowers it. All this is at 0 K, for perfectly ordered crystals, without zero-point energy, spin–orbit coupling, a Hubbard U or long-range dispersion forces. VASP gives the energies, forces and stresses, and our own optimiser moves the atoms and the cell, with the stress corrected for the finite cutoff. In our tests, runs on one structure settled in states up to 0.17 eV per atom apart, and volumes were up to 8% too small."}, "notes": ["Thorium has no stable isotope, so this crystal is radioactive."], "values": {"volume_Å3_per_atom": 14.4, "density_g_per_cm3": 10.15, "formation_energy_eV_per_atom": -3.937, "band_gap_eV": 4.68, "least_direct_gap_eV": 4.76, "magnetic_order": "none"}, "structure": {"cell": {"a": 5.57}, "sites": [["Th", "4a", 0, 0, 0], ["O", "8c", 0.25, 0.25, 0.25]], "relaxed_in": "MS2", "starting_structure": "a measured one from the Crystallography Open Database", "before_relaxation": {"space_group": "Fm-3m", "cell": {"a": 5.592}, "sites": [["Th", "4a", 0, 0, 0], ["O", "8c", 0.25, 0.25, 0.25]]}}, "measured": ["Measured at an unlisted temperature: a = 5.592 Å (Hund and Dürrwächter, Zeitschrift für anorganische und allgemeine Chemie 265, 67, 1951; COD 1541590). The relaxed volume is 1.2% smaller."], "notes_on_the_results": {"notes": ["Relaxed ThO₂: space group Fm-3m, 3 atoms in the primitive cell, 14.40 Å³ per atom, 10.15 g/cm³", "Neighbours: Th has 8 O at 2.41 Å [ThO₈ cube]. O has 4 Th at 2.41 Å. The shortest Th–Th distance is 3.94 Å.", "Formation energy: −3.937 eV per atom, from fcc Th (space group Fm-3m) and O₂ molecules.", "Magnetism: no moments survive from a start with parallel spins.", "Band gap (MS2): 4.68 eV, indirect, from a point near k = (0.53, 0.53, 0) to a point near k = (0.66, 0.66, 0). At their nearest, the two edges' k-points lie 0.22 Å⁻¹ apart. The least direct gap is 4.76 eV, at a point near k = (0.6, 0.6, 0). Here k is in the reciprocal axes of the conventional cell."]}, "run_times": {"this_calculation": ["VASP, MS2 single point, 2 runs (3 atoms): 16 s (432 k-points) and 27 s (5×5×5 k-mesh, spin-polarised, light settings) on 4 vCPUs (AMD EPYC).", "The learned potential PET-OMat, finite-difference Hessian to precondition DFT's relaxation (3 atoms): 10 s on 4 vCPUs (AMD EPYC).", "VASP, MS2 relaxation (3 atoms, 5×5×5 k-mesh, 3 steps): 30 s on 4 vCPUs (AMD EPYC).", "VASP, MS2 single point with band energies (3 atoms, 6×6×6 k-mesh, bands at 125 k-points): 55 s on 4 vCPUs (AMD EPYC).", "Together these used 9.2 vCPU-minutes."]}}